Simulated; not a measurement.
{"formula": "Sr2Pd3AuSb4", "space_group": "P-4m2", "property": "Mössbauer parameters", "of": {"nucleus": "197Au"}, "method": {"name": "r²SCAN", "program": "dft", "known_error": "Those of linear gold(I) were 11 to 38% too small, and those of square-planar gold(III) up to 1.9 mm/s off, most of all where the measured one is near zero."}, "notes": ["Spin–orbit coupling is left out, which can move the gradients at and beside Au and Sb. In our tests it moved some heavy elements' by next to nothing, and Bi's in Bi₂Se₃ by over half."], "values": {"sites": {"Au": {"isomer_shift_mm_per_s": null, "quadrupole_splitting_mm_per_s": -0.37, "Vzz_1e21_V_per_m2": -3.45, "asymmetry": 0, "Vzz_axis": "along c"}}}, "structure": {"cell": {"a": 4.698, "c": 10.849}, "sites": [["Sr", "2g", 0, 0.5, 0.2432], ["Pd", "1a", 0, 0, 0], ["Pd", "2g", 0, 0.5, 0.6239], ["Au", "1b", 0.5, 0.5, 0], ["Sb", "1c", 0.5, 0.5, 0.5], ["Sb", "1d", 0, 0, 0.5], ["Sb", "2g", 0, 0.5, 0.8665]], "relaxed_in": "r²SCAN", "starting_structure": "a calculated one from the Alexandria database"}, "ground_state": {"method": "r²SCAN", "program": "dft", "energy_above_hull_meV_per_atom": 31, "magnetic_order": "none"}, "notes_on_the_results": {"notes": ["The parameters are for atoms at rest. Velocities are for the γ ray of 77.3 keV. The splitting has the sign of eQVzz, for the ground level's tabulated quadrupole moment Q of +547 mb (Stone, IAEA, INDC(NDS)-0833, 2021).", "At Au the isomer shift comes out as +1.57 mm/s.", "By Löwdin's projections in the DFT code, Au's d orbitals hold 9.67 electrons, and dxy + dx²−y² − (dxz + dyz)/2 − dz² is +0.01, with z along the axis of Vzz. These counts move charge from anions to cations, so they compare only between sites with like neighbours, and to about 0.03 electron. A positive imbalance makes Vzz more positive, but uneven p orbitals, which aren't counted, often outweigh it.", "The isomer shift is against a source in Pt, from the density at the nucleus by a straight line that is fitted to the measured shifts of 12 sites. It misses those by nearly a fifth of their range, so the shift isn't given as a value."]}, "run_times": {"this_property": ["r²SCAN single point with electric field gradients (10 atoms, 1,620 k-points): 4.9 min on 4 vCPUs (Intel Xeon).", "r²SCAN single point with electric field gradients on a coarser k-mesh as a check (10 atoms, 768 k-points): 43 s on 4 vCPUs (Intel Xeon).", "r²SCAN single point (10 atoms, 384 k-points): 62 s on 4 vCPUs (AMD EPYC).", "Together these used 27 vCPU-minutes."]}}